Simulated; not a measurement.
{"formula": "TlAgTe2", "space_group": "I-4m2", "property": "relaxed structure and ground state", "method": {"name": "BEEF-vdW", "program": "VASP 6.6.1", "in_general": "The crystal is relaxed with density functional theory in VASP, a plane-wave PAW code, using BEEF-vdW, a nonlocal van der Waals functional that was trained on molecules, solids and surfaces, with spin. DFT starts from a learned potential's guess (PET-MAD or PET-OMat) where that lies near the starting structure, and from the starting structure too where the guess goes far. A few collinear magnetic orders are tried wherever a moment survives, and the relaxation keeps the starting symmetry unless such an order lowers it. All this is at 0 K, for perfectly ordered crystals, without zero-point energy, spin–orbit coupling or a Hubbard U. VASP gives the energies, forces and stresses, and our own optimiser moves the atoms and the cell, with the stress corrected for the finite cutoff."}, "caution": "Some of these results are doubtful; see the notes after them.", "values": {"volume_Å3_per_atom": 31.65, "density_g_per_cm3": 7.44, "formation_energy_eV_per_atom": -0.038, "band_gap_eV": 0.0, "magnetic_order": "none"}, "structure": {"cell": {"a": 3.626, "c": 19.26}, "sites": [["Tl", "2a", 0, 0, 0], ["Ag", "2c", 0, 0.5, 0.25], ["Te", "4e", 0, 0, 0.3651]], "relaxed_in": "BEEF-vdW", "starting_structure": "a calculated one from the Materials Project", "before_relaxation": {"space_group": "I-4m2", "cell": {"a": 3.569, "c": 19.01}, "sites": [["Tl", "2a", 0, 0, 0], ["Ag", "2c", 0, 0.5, 0.25], ["Te", "4e", 0, 0, 0.3653]]}}, "notes_on_the_results": {"notes": ["Relaxed TlAgTe₂: space group I-4m2, 4 atoms in the primitive cell, 31.65 Å³ per atom, 7.44 g/cm³", "Neighbours: Tl has 4 Tl at 3.63 Å and 8 Te at 3.65 Å. Ag has 4 Te at 2.86 Å and 4 Ag at 3.63 Å. Te has 2 Ag at 2.86 Å (79° apart) and 4 Tl at 3.65 Å.", "Formation energy: −0.038 eV per atom, from hcp Tl (space group P6_3/mmc), fcc Ag (space group Fm-3m) and trigonal Te (space group P3_121).", "Magnetism: no moments. No lower state came from starting with parallel spins.", "Band gap (BEEF-vdW): none, so it is a metal. The density of states at the Fermi level, averaged over about 0.1 eV, is 0.41 per eV per atom."], "on_the_method": {"caveats": ["This structure dates from 1964 and is doubtful: its published cell changes greatly when it is relaxed."]}}, "run_times": {"this_calculation": ["The learned potential PET-MAD, first guess at the structure, which DFT may not use (4 atoms): 10 s on 4 vCPUs (AMD EPYC).", "VASP, BEEF-vdW single point, 3 runs (4 atoms, light settings): from 18 s (49 k-points, spin-polarised) to 32 s (243 k-points, spin-polarised) on 16 vCPUs (Intel Xeon), summing to 69 s.", "The learned potential PET-OMat, finite-difference Hessian to precondition DFT's relaxation, 2 runs (4 atoms): 7 s each on 4 vCPUs (AMD EPYC).", "VASP, BEEF-vdW relaxation, 2 runs (4 atoms): 97 s (144 k-points, 5 steps) and 3.8 min (1,125 k-points, 3 steps) on 16 vCPUs.", "VASP, BEEF-vdW single point with band energies (4 atoms, 400 k-points, bands at 87 k-points): 75 s on 16 vCPUs (AMD EPYC).", "Together these used 2.1 vCPU-hours."]}}